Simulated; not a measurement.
{"fragment": "CH2C(CH)N", "formula": "C3H3N", "face": "hexagonal MoSi₂(10-11)", "about": "Part of a network of reactions for the thermal atomic layer deposition of MoSi2 on itself. The slab was cut from the crystal at rev-vdW-DF2's lattice (a = 4.612, c = 6.600 Å), and is 6.8 Å thick, with its lowest 45% of atoms held and Si outermost. In rev-vdW-DF2 it had the lowest surface energy, by only 0.7%, of 24 endings of 6 low-index faces that aren't polar, each in its smallest cell, at chemical potentials midway between those of the film's equilibria with its two neighbouring solids. In rev-vdW-DF2's tests of this slab with Cl, CO and an adatom, a finer k-mesh than the energies' moved an energy of adsorption by up to 0.02 eV (1.5%), a wider cell (where the site was the same) by 0.02 eV (1.3%), and more held layers by 0.03 eV (2.0%), where the percentages are of those energies' mean size. The solid MoSi2 of a cycle's reactions is the usual form, against which this one's static energy is +0.028 eV an atom in rev-vdW-DF2. The film is taken to be this form of the crystal, though it may grow in another, or be amorphous.", "method": "Plane-wave PAW DFT. rev-vdW-DF2 made the structures and vibrations, from starts that learned potentials proposed, and r²SCAN+rVV10, optB88-vdW and RPBE are single points on those structures. optB88-vdW is close kin to rev-vdW-DF2, so their agreement shows little, and RPBE has no dispersion, so it binds large fragments too weakly. A star marks what is adsorbed. Each fragment is alone in its cell on a clean face, where a film that grows is crowded and rough. Energies are electronic, with no zero-point energy unless they say so. The slab is Mo18Si42, with its lowest 27 atoms held, in a cell of 1.07 nm² by 22.5 Å, with a dipole correction. Its k-mesh is 2×2 shifted for structures and 3×3 for energies, which are extrapolated from a Gaussian smearing of 0.2 eV. Each energy had a search for lower electronic states. rev-vdW-DF2's also tested for a magnet, and the other methods have spin only where it found one. Free molecules and solids were relaxed in rev-vdW-DF2 too, in cells and meshes of their own, and each method has one cutoff for them and the slab. Atoms count as bonded within 1.22 times the sum of their covalent radii plus 0.1 Å, and hollows of different stacking aren't told apart. Wavenumbers are with the slab held still, so by the reduced mass the stretch of a bond to one of its atoms is too low, by up to about half where that atom is much the lighter.", "search": "The learned potential PET-MAD relaxed 112 starts, which were made by docking it at random sites. It then tried 64 changes to the lowest. Another learned potential relaxed 144 more starts. DFT relaxed 5 of the proposed structures.", "known_errors": ["Against 9 binding energies of H, O and small molecules on Ru, Rh and Ir, derived from measurements, the mean absolute error was 0.33 eV (29% of the mean size) in rev-vdW-DF2, 0.49 (43%) in r²SCAN+rVV10, 0.33 (29%) in optB88-vdW and 0.29 (25%) in RPBE. In rev-vdW-DF2, all of them were too strong. RPBE's error is mostly that of NH₃ and two alkanes, which it binds too weakly or not at all. In rev-vdW-DF2, 7 differences between them of over 0.2 eV (0.61 on average) were 25% off, and 100% had the right sign. So rev-vdW-DF2 missed our pass mark (0.2 eV and 25%, with differences under 50% off and 85% right in sign). Trends between faces are barely tested. No measured case had a halogen, a precursor or a large ligand, or was on Mo or a compound.", "A random 75 early fragments were searched again, about three times as hard and from another seed. In rev-vdW-DF2 that found a state over 0.1 eV lower (3% of a mean formation energy) in 6 of them, by at most 0.8 eV. The larger ones among them had had about 50 to 65 starts on PET-MAD, where later ones have 112."], "first_starts_that_became_something_else_on_PET-MAD": {"cyclo[C(CH2)CHN]*": 9, "cyclo[C(CH)CH2N]*": 4, "CH2CN* + CH*": 1, "CHCN* + CH2*": 1, "others": 1}, "formation_energy_eV": {"reaction": "3 CH4(g) + NH3(g) → CH2C(CH)N* + 6 H2(g)", "rev-vdW-DF2": 2.82, "r²SCAN+rVV10": 3.25, "optB88-vdW": 2.77, "RPBE": 4.4, "range": "1.63 eV, 49% of their mean size (0.48 eV without RPBE)", "signs": "agree"}, "in_rev-vdW-DF2": {"bonded": "C to 1 Mo and 1 Si; C to 1 Si; N to 1 Mo and 1 Si", "bonds_to_the_slab_Å": {"C1–Si(s)": [1.86], "C1–Mo(s)": [2.41], "C4–Si(s)": [1.97], "N7–Si(s)": [1.77], "N7–Mo(s)": [2.18]}, "own_bonds_Å": {"C1–H2": 1.09, "C1–C3": 1.45, "C3–C4": 1.53, "C4–H5": 1.1, "C4–H6": 1.1, "C3–N7": 1.35}, "bader_charge_e": -2.46, "bader_charges_e": {"C1": -0.91, "H2": 0.04, "C3": 0.47, "C4": -0.57, "H5": 0.02, "H6": 0.04, "N7": -1.55}, "work_function_eV": {"clean": 5.07, "with_it": 4.74}, "d_band_centre_of_the_bonded_atoms_when_clean_eV": -0.19, "largest_move_of_a_slab_atom_Å": 0.37, "poses_and_their_eV_above_it_on_the_structures_mesh": [["C to 1 Mo and 1 Si; C to 1 Si; N to 1 Mo and 1 Si", 0.0], ["C to 1 Mo and 1 Si; C to 1 Si; N to 2 Si", 0.26], ["C to 2 Si; C to 1 Si; N to 1 Mo and 1 Si", 0.53], ["C to 2 Si; N to 1 Mo and 2 Si", 0.59], ["C to 1 Mo and 1 Si; C to 1 Si; N to 1 Mo and 1 Si", 0.64]], "structure_Å": "C1 0.00 0.00 0.55; H2 0.69 -0.54 1.20; C3 -0.11 1.42 0.83; C4 1.12 2.12 1.39; H5 1.71 1.47 2.05; H6 0.84 3.05 1.91; N7 -1.19 2.17 0.55; Mo(s) 1.01 0.25 -1.62; Si(s) -1.24 -0.96 -0.46; Si(s) 1.97 2.44 -0.36; Mo(s) -0.45 3.17 -1.23; Si(s) -2.81 1.63 0.07"}, "run_times": ["a search for a fragment's poses with the learned potential PET-MAD (67 atoms): 342 s on 16 vCPUs (AMD EPYC).", "relaxations with a learned potential, and not DFT (67 atoms): 16 s on one shared H100.", "rev-vdW-DF2 relaxation of a slab, 6 runs (60 to 67 atoms): 35 to 380 s each on 16 vCPUs (AMD EPYC, Intel Xeon).", "rev-vdW-DF2 single point on a slab, with a search for lower electronic states, 3 runs (60 to 67 atoms): 17 to 202 s each on 16 vCPUs (AMD EPYC, Intel Xeon).", "r²SCAN+rVV10 single point on a slab, with a search for lower electronic states, 2 runs (60 to 67 atoms): 61 to 93 s each on 16 vCPUs (AMD EPYC, Intel Xeon).", "optB88-vdW single point on a slab, with a search for lower electronic states, 2 runs (60 to 67 atoms): 53 to 101 s each on 16 vCPUs (AMD EPYC, Intel Xeon).", "RPBE single point on a slab, with a search for lower electronic states, 2 runs (60 to 67 atoms): 20 to 34 s each on 16 vCPUs (AMD EPYC, Intel Xeon).", "rev-vdW-DF2 force constants of an adsorbate by finite differences in the DFT code, 2 runs (67 atoms): 189 to 321 s each on 16 vCPUs (AMD EPYC)."]}